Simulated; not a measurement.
{"material": "amorphous SiO₂/largely crystalline HfO₂ with an oxide layer of 50% Ge and 50% Ra", "family": "dipole layers between amorphous silica and largely crystalline hafnia", "design": {"dopant": "Ra", "codopant": "Ge", "share": 50}, "added_cations_1e14_per_cm2": {"Ge": 3.63, "Ra": 3.63}, "method": "Learned potentials made this structure. NEP89 quenched the two films, and PET-MAD relaxed them, and then, with every mass set to 25 u, melted the middle of the stack at 5000 K, held it at 3200 K for 4.5 ps, cooled it to 1400 K in 9 ps and then to 100 K, and relaxed it. r²SCAN at 500 eV (PAW, Γ point, dipole correction) then relaxed it for up to 12 steps, towards 0.12 eV/Å. Atoms tagged 0 stayed where the potentials put them, and those tagged 2 moved as one body. The undoped stacks' and crystalline oxides' values were calculated beforehand in the DFT code, with the same PAW files. A threshold shift is the vacuum step of a blank, which is the same stack with a layer of HfO₂, less this stack's.", "check_against_measurements": "This method missed its check: for six elements, differences between mean shifts were 0.32 V off, where 0.25 was allowed and predicting no change gives 0.44. That supports a large change's direction, and not its size. The other quantities are unchecked. No measured shift was compared for Ge. No measured shift was compared for Ra.", "limits": "There is no silicon channel, gate metal or fixed charge, and the layer was put at the interface by hand. The potentials have no explicit long-range electrostatics. PET-MAD's energies favour large dipoles more than r²SCAN's do, so it probably exaggerates differences between layers. The slab's free faces can set its gap. The melt's height is fixed by an assumed volume for each oxide, which the added thickness mostly repeats.", "note": "This is one small glass. Its step scatters from glass to glass by 0.6 to 1.2 V, depending on the layer, so only the mean of many is a prediction. A state's shares are as the DFT code divides it among the atoms, and another division would give other shares.", "zero_of_the_shifts": "The blank only adds HfO₂ to HfO₂, which should shift nothing, yet its vacuum step lies 0.26 ± 0.05 V from that of the stack with no layer, for an unknown cause. So the zero of these shifts is unsure by about that much, and those from the blank were mostly more negative than the measured ones.", "threshold_shift_of_all_cells_V": {"mean": -0.895, "standard_error": 0.082, "cells": 118, "mean_from_the_stack_with_no_layer": -0.644}, "left_out_of_the_mean_because": "the gap was under 0.2 eV", "r2SCAN": {"vacuum_step_hafnia_less_silica_eV": -0.515, "slab_gap_eV": 0.049, "highest_filled_state_shares": {"O": 0.93, "Si": 0.0, "Hf": 0.03, "Ge": 0.0, "Ra": 0.03}, "lowest_empty_state_shares": {"O": 0.92, "Si": 0.0, "Hf": 0.03, "Ge": 0.01, "Ra": 0.05}, "threshold_shift_V": -0.259, "largest_force_left_eV_per_angstrom": 0.049, "dopants": {"Ge": {"effective_coordination_number": 3.77, "oxygen_bond_angstrom": 1.801, "share_of_its_oxygens_on_Si": 0.33, "share_of_its_oxygens_on_Hf": 0.53}, "Ra": {"effective_coordination_number": 6.26, "oxygen_bond_angstrom": 2.756, "share_of_its_oxygens_on_Si": 0.33, "share_of_its_oxygens_on_Hf": 0.62}}, "Si_O_Si_bridges": 44, "oxygens_on_one_Si": 8, "O_O_bonds": 0}, "structure_from_the_learned_potentials": {"cell_angstrom": [10.5, 10.5, 30.0], "elements": "O O O O O O Si O O O O Si O Si O O O O O O Si Si O O O Si O O Si Si O O Si O O O Si Si O O O Si O Si O Si O O O O O Si Si Si O O Si Si O Si O Si O Si O O O Si O O O Si O O O Hf O O O Hf Hf Hf O O O Hf Hf O O O O O O O O O O O Hf O O Hf O Hf O Hf O O Hf Hf O O Hf O O Hf Hf Hf O O O O O Hf Hf Hf O O O O O O Hf O O O Hf Hf O O Hf Hf O O Ge O Ra Ge Ra O O Ra O O O O O O Ge O Ge O O Ra", "tags": "10001101011011010100010001101011110100110100101110011000110110110010001012112222121121221212222111111221211221212112211222212111121221121112221211111111111111111111", "positions_angstrom": [[8.69, 7.072, 13.323], [0.661, 9.747, 8.381], [6.392, 0.08, 6.116], [7.056, 6.276, 8.006], [9.105, 1.302, 12.08], [6.592, 4.414, 9.861], [3.548, 4.322, 8.628], [0.693, 1.045, 13.57], [1.014, 5.761, 5.758], [2.952, 0.78, 14.665], [8.375, 4.75, 14.615], [2.032, 4.522, 6.057], [4.384, 6.763, 11.883], [7.3, 9.318, 9.996], [0.21, 8.219, 6.263], [8.585, 2.049, 9.657], [8.786, 9.761, 7.106], [3.619, 5.358, 9.854], [6.623, 9.384, 8.53], [3.448, 2.837, 9.275], [7.683, 5.137, 8.936], [5.373, 8.077, 11.827], [4.848, 4.446, 7.658], [6.923, 8.059, 6.18], [3.56, 4.6, 5.405], [10.316, 6.356, 9.736], [4.964, 4.28, 11.934], [0.083, 6.417, 8.169], [0.025, 9.381, 9.897], [8.781, 2.547, 8.13], [6.618, 8.052, 10.745], [2.411, 4.834, 12.193], [1.382, 1.016, 15.088], [1.19, 2.544, 15.782], [0.452, 0.403, 6.002], [0.8, 2.73, 11.564], [10.4, 6.648, 6.559], [6.131, 1.59, 6.683], [0.685, 5.132, 10.331], [8.908, 9.32, 9.844], [1.228, 3.154, 5.608], [0.896, 4.354, 11.736], [7.602, 1.926, 7.242], [0.953, 1.858, 6.569], [0.34, 7.814, 10.322], [5.069, 4.354, 6.052], [8.748, 5.949, 9.915], [4.424, 9.31, 11.353], [6.888, 2.564, 11.692], [2.431, 1.623, 7.178], [10.278, 2.245, 7.623], [0.228, 1.255, 12.051], [7.903, 1.506, 11.036], [3.51, 1.493, 8.37], [5.62, 2.829, 5.731], [5.017, 1.381, 7.837], [8.75, 5.422, 13.245], [6.499, 4.091, 11.447], [8.871, 6.285, 6.073], [3.788, 5.316, 11.464], [0.559, 10.496, 10.987], [7.275, 6.494, 6.414], [7.488, 5.071, 12.238], [7.545, 8.001, 14.086], [2.263, 4.556, 7.669], [8.531, 4.134, 7.998], [7.006, 0.189, 10.804], [10.399, 9.663, 6.935], [6.222, 5.468, 5.659], [3.064, 0.186, 9.18], [8.147, 9.506, 14.276], [7.186, 9.444, 6.995], [7.974, 1.117, 16.954], [4.089, 10.257, 24.583], [5.922, 1.109, 19.082], [9.292, 8.082, 20.435], [9.326, 2.61, 22.581], [7.586, 7.817, 24.537], [7.591, 10.259, 24.586], [5.837, 3.858, 24.165], [5.844, 2.548, 20.499], [7.588, 1.199, 23.06], [6.908, 4.642, 17.499], [7.72, 1.443, 20.91], [4.087, 2.564, 24.532], [0.622, 0.152, 19.433], [4.092, 6.444, 23.059], [9.339, 0.08, 22.772], [9.405, 6.752, 18.836], [4.086, 5.007, 24.591], [0.651, 5.173, 16.846], [2.332, 2.604, 22.58], [0.592, 5.004, 24.595], [9.334, 7.858, 22.58], [5.841, 0.081, 22.768], [7.343, 3.931, 20.356], [9.389, 4.223, 18.916], [7.268, 7.386, 15.539], [2.4, 2.861, 20.431], [7.294, 9.298, 17.277], [0.677, 3.997, 20.696], [5.841, 9.109, 24.158], [5.834, 2.607, 22.577], [7.079, 0.075, 15.605], [7.587, 5.009, 24.595], [9.342, 2.852, 20.485], [7.492, 9.239, 20.304], [0.582, 2.562, 24.536], [9.336, 3.859, 24.17], [5.738, 8.098, 20.395], [5.84, 5.328, 22.775], [5.005, 8.983, 18.519], [7.588, 6.447, 23.065], [4.055, 1.388, 20.949], [3.466, 4.244, 16.132], [2.342, 9.106, 24.158], [0.592, 6.441, 23.063], [7.814, 0.242, 18.878], [4.14, 6.749, 20.857], [2.348, 7.853, 22.573], [7.581, 2.566, 24.538], [4.096, 7.815, 24.531], [9.34, 5.332, 22.783], [2.347, 8.053, 20.444], [4.088, 1.195, 23.058], [0.587, 5.423, 19.199], [0.548, 9.21, 20.842], [6.417, 7.06, 18.672], [0.513, 1.474, 21.007], [0.597, 7.812, 24.53], [9.56, 9.452, 18.781], [2.34, 5.326, 22.773], [9.339, 9.11, 24.163], [9.489, 1.506, 18.985], [7.623, 6.701, 20.922], [0.59, 10.253, 24.588], [7.713, 5.478, 19.065], [3.931, 0.162, 19.14], [4.235, 3.742, 20.193], [2.337, 0.078, 22.769], [0.588, 1.194, 23.062], [2.338, 3.858, 24.165], [4.069, 9.271, 20.746], [5.841, 7.856, 22.573], [4.339, 0.691, 15.705], [6.126, 8.08, 13.254], [9.115, 3.288, 16.489], [1.9, 3.928, 16.698], [10.085, 8.124, 16.484], [3.861, 1.009, 17.294], [10.219, 4.911, 12.714], [5.675, 5.029, 15.064], [5.276, 9.624, 15.76], [4.793, 7.014, 16.432], [2.208, 9.442, 18.912], [5.766, 1.542, 15.075], [2.221, 1.404, 19.138], [2.061, 6.769, 18.904], [5.859, 8.179, 17.117], [1.974, 3.895, 18.528], [3.342, 9.066, 9.884], [0.503, 6.678, 20.929], [0.665, 10.454, 16.015], [4.21, 5.509, 18.368]]}, "structure_after_r2SCAN": {"cell_angstrom": [10.5, 10.5, 30.0], "elements": "O O O O O O Si O O O O Si O Si O O O O O O Si Si O O O Si O O Si Si O O Si O O O Si Si O O O Si O Si O Si O O O O O Si Si Si O O Si Si O Si O Si O Si O O O Si O O O Si O O O Hf O O O Hf Hf Hf O O O Hf Hf O O O O O O O O O O O Hf O O Hf O Hf O Hf O O Hf Hf O O Hf O O Hf Hf Hf O O O O O Hf Hf Hf O O O O O O Hf O O O Hf Hf O O Hf Hf O O Ge O Ra Ge Ra O O Ra O O O O O O Ge O Ge O O Ra", "tags": "10001101011011010100010001101011110100110100101110011000110110110010001012112222121121221212222111111221211221212112211222212111121221121112221211111111111111111111", "positions_angstrom": [[8.649, 6.854, 13.483], [0.661, 9.747, 8.381], [6.392, 0.08, 6.116], [7.056, 6.276, 8.006], [9.102, 1.304, 12.088], [6.577, 4.399, 9.832], [3.548, 4.322, 8.628], [0.696, 0.902, 13.536], [1.014, 5.761, 5.758], [2.889, 0.342, 14.64], [8.383, 4.408, 14.541], [2.032, 4.522, 6.057], [4.362, 6.726, 11.876], [7.318, 9.246, 9.987], [0.21, 8.219, 6.263], [8.593, 2.016, 9.648], [8.786, 9.761, 7.106], [3.612, 5.364, 9.842], [6.623, 9.384, 8.53], [3.448, 2.837, 9.275], [7.683, 5.137, 8.936], [5.376, 8.01, 11.799], [4.848, 4.446, 7.658], [6.923, 8.059, 6.18], [3.56, 4.6, 5.405], [10.328, 6.319, 9.734], [4.932, 4.224, 11.9], [0.083, 6.417, 8.169], [0.031, 9.323, 9.883], [8.781, 2.547, 8.13], [6.617, 7.976, 10.709], [2.386, 4.804, 12.162], [1.347, 0.74, 15.056], [1.251, 2.248, 15.769], [0.452, 0.403, 6.002], [0.818, 2.664, 11.565], [10.4, 6.648, 6.559], [6.131, 1.59, 6.683], [0.67, 5.054, 10.286], [8.918, 9.196, 9.8], [1.228, 3.154, 5.608], [0.885, 4.291, 11.702], [7.602, 1.926, 7.242], [0.953, 1.858, 6.569], [0.385, 7.766, 10.324], [5.069, 4.354, 6.052], [8.753, 5.935, 9.919], [4.449, 9.257, 11.304], [6.839, 2.499, 11.627], [2.431, 1.623, 7.178], [10.278, 2.245, 7.623], [0.225, 1.194, 12.041], [7.909, 1.464, 11.023], [3.51, 1.493, 8.37], [5.62, 2.829, 5.731], [5.017, 1.381, 7.837], [8.72, 5.225, 13.25], [6.465, 4.035, 11.402], [8.871, 6.285, 6.073], [3.77, 5.286, 11.452], [0.523, 10.453, 10.965], [7.275, 6.494, 6.414], [7.451, 4.986, 12.224], [7.465, 7.778, 14.15], [2.263, 4.556, 7.669], [8.531, 4.134, 7.998], [7.07, 0.106, 10.822], [10.399, 9.663, 6.935], [6.222, 5.468, 5.659], [3.064, 0.186, 9.18], [8.15, 9.227, 14.422], [7.186, 9.444, 6.995], [7.828, 0.893, 17.043], [4.127, 9.936, 24.582], [5.94, 0.734, 19.11], [9.341, 7.767, 20.422], [9.364, 2.289, 22.58], [7.624, 7.496, 24.536], [7.629, 9.938, 24.585], [5.875, 3.537, 24.164], [5.946, 2.17, 20.512], [7.626, 0.878, 23.06], [6.949, 4.311, 17.524], [7.76, 1.112, 20.896], [4.125, 2.243, 24.532], [0.655, -0.194, 19.421], [4.13, 6.123, 23.059], [9.376, -0.241, 22.771], [9.449, 6.434, 18.83], [4.124, 4.686, 24.59], [0.646, 4.879, 16.881], [2.37, 2.283, 22.579], [0.63, 4.683, 24.594], [9.372, 7.537, 22.579], [5.878, -0.24, 22.767], [7.358, 3.594, 20.362], [9.417, 3.895, 18.942], [7.04, 7.098, 15.561], [2.32, 2.504, 20.425], [7.299, 8.999, 17.302], [0.688, 3.696, 20.7], [5.879, 8.788, 24.157], [5.872, 2.286, 22.576], [7.04, -0.196, 15.686], [7.625, 4.688, 24.594], [9.383, 2.529, 20.477], [7.537, 8.923, 20.325], [0.62, 2.241, 24.535], [9.374, 3.538, 24.169], [5.842, 7.773, 20.382], [5.878, 5.007, 22.775], [5.023, 8.609, 18.543], [7.626, 6.126, 23.064], [4.093, 1.051, 20.921], [3.424, 3.983, 16.077], [2.38, 8.785, 24.157], [0.63, 6.12, 23.062], [7.868, -0.075, 18.867], [4.169, 6.504, 20.851], [2.386, 7.532, 22.572], [7.619, 2.245, 24.537], [4.134, 7.494, 24.53], [9.378, 5.011, 22.782], [2.356, 7.692, 20.426], [4.126, 0.874, 23.057], [0.615, 5.116, 19.164], [0.581, 8.9, 20.842], [6.501, 6.749, 18.625], [0.579, 1.169, 20.987], [0.635, 7.491, 24.529], [9.585, 9.125, 18.785], [2.378, 5.005, 22.772], [9.377, 8.79, 24.162], [9.541, 1.178, 18.989], [7.63, 6.382, 20.9], [0.628, 9.932, 24.588], [7.774, 5.143, 19.073], [3.961, -0.167, 19.073], [4.242, 3.322, 20.252], [2.374, -0.243, 22.768], [0.625, 0.873, 23.062], [2.376, 3.537, 24.165], [4.141, 9.023, 20.784], [5.879, 7.536, 22.572], [4.294, 0.287, 15.645], [6.139, 7.994, 13.219], [9.165, 2.948, 16.453], [1.892, 3.636, 16.698], [10.167, 7.79, 16.418], [3.9, 0.672, 17.248], [10.202, 4.847, 12.662], [5.707, 4.492, 15.014], [5.256, 9.253, 15.778], [4.717, 6.66, 16.515], [2.252, 9.093, 18.918], [5.689, 1.175, 15.006], [2.245, 1.064, 19.107], [2.127, 6.414, 18.91], [5.916, 7.815, 17.12], [2.0, 3.554, 18.532], [3.493, 9.036, 9.742], [0.549, 6.377, 20.91], [0.572, 10.201, 15.96], [4.298, 5.057, 18.373]]}, "run_times": ["melt and quench of 2 cells with the learned potential PET-MAD, 64 runs (164 atoms): 2,034 to 4,594 s each on 4 vCPUs (AMD EPYC, Intel Xeon).", "r²SCAN relaxation, 128 runs (164 atoms): 271 to 3,019 s each on 16 vCPUs (AMD EPYC, Intel Xeon).", "HSE06 single point, 4 runs (164 atoms): 438 to 837 s each on 16 vCPUs (AMD EPYC, Intel Xeon)."]}